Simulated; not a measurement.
{"formula": "K2RaSnPo4", "space_group": "I-42m", "property": "relaxed structure and formation energy", "method": {"name": "r²SCAN+rVV10", "program": "our DFT code", "known_error": "On compounds with a large volume per atom in our tests, it missed measured formation enthalpies by 0.06 eV per atom and volumes by 1.7% on average."}, "notes": ["A learned potential took the relaxation's first steps, and DFT finished it. No distortion of lower symmetry was looked for, except any that an order of spins or orbitals brings, so the crystal may be unstable against one.", "The values with spin–orbit coupling rest on a further run, with no atom moved. All the others leave it out. In our tests on six compounds, our DFT code and VASP differed by 0.01 eV per atom on average in the coupling's effect on the formation energy.", "The hull is built from a list of measured and predicted phases of these elements, in the same method. Most of those were relaxed by a learned potential and then loosely by DFT, which in a few left the potential's cell as it was.", "Without spin–orbit coupling, which lowers free atoms of Tl, Pb, Bi and Po, the cohesive energy is too high.", "The density takes Po's mass number as 209.", "Our list of phases has no other structure of this formula, so none was compared.", "Nearly all the compounds of Po and Ra from which the hull is built are copies of like elements' compounds, so a missing competing phase is likelier than usual.", "Polonium and radium have no stable isotopes, so this crystal is radioactive.", "Its two gaps alone don't show whether spin–orbit coupling has inverted the bands.", "Without spin–orbit coupling, the gap in r²SCAN+rVV10 of a compound of Pb, Bi or Po can be far wider than the real one, as it is in PbTe and Bi₂Te₃.", "With spin–orbit coupling a gap in r²SCAN+rVV10 is usually too narrow, unless the bands are inverted, so it needn't be nearer the real one than the gap without."], "caution": "Some of these results are doubtful; see the notes after them.", "values": {"formation_energy_eV_per_atom": -0.95, "energy_above_hull_meV_per_atom": 0, "cohesive_energy_eV_per_atom": 3.05, "band_gap_eV": 0.69, "gap_is_direct": true, "least_direct_gap_eV": 0.69, "density_g_per_cm3": 6.52, "volume_Å3_per_atom": 40.05, "magnetic_order": "none", "formation_energy_with_spin_orbit_eV_per_atom": -0.893, "band_gap_with_spin_orbit_eV": 0.44, "least_direct_gap_with_spin_orbit_eV": 0.64, "dimensions_of_bonding": 3, "is_polar": false, "nearest_neighbours_Å": {"Sn–Po": 2.9, "K–Po": 3.52, "Ra–Po": 3.59}, "neighbours": {"K": "8 Po (4 at 3.52 and 4 at 4.11 Å), 2 Ra at 4.30 Å, 2 Sn at 4.30 Å and 2 K at 4.33 Å", "Ra": "8 Po (4 at 3.59 and 4 at 4.04 Å) and 4 K at 4.30 Å", "Sn": "4 Po at 2.90 Å [tetrahedron]", "Po": "1 Sn at 2.90 Å, 4 K (2 at 3.52 and 2 at 4.11 Å) and 2 Ra at 3.59 and 4.04 Å"}, "lowest_mixture_of_other_formulas": [{"formula": "K2SnPo3", "space_group": "Cmce", "share_of_atoms": 0.75, "formation_energy_eV_per_atom": -0.681, "structure_is_by_analogy": true}, {"formula": "RaPo", "space_group": "Fm-3m", "share_of_atoms": 0.25, "formation_energy_eV_per_atom": -1.755, "structure_is_by_analogy": true}], "energy_above_that_mixture_meV_per_atom": 0}, "structure": {"cell": {"a": 8.601, "c": 8.662}, "sites": [["K", "4c", 0, 0.5, 0], ["Ra", "2a", 0, 0, 0], ["Sn", "2b", 0, 0, 0.5], ["Po", "8i", 0.1962, 0.1962, 0.3102]], "relaxed_in": "r²SCAN+rVV10", "before_relaxation": {"source": "a guess, made by putting other elements into another crystal's structure, with its cell estimated from like compounds, by learned potentials and a fit to DFT's volumes", "space_group": "I-42m", "cell": {"a": 8.819, "c": 8.722}, "sites": [["K", "4c", 0, 0.5, 0], ["Ra", "2a", 0, 0, 0], ["Sn", "2b", 0, 0, 0.5], ["Po", "8i", 0.1937, 0.1937, 0.3115]]}}, "notes_on_the_results": {"notes": ["With a gap as narrow as this crystal's, r²SCAN+rVV10 can put the wrong valley lowest, as it does in Ge.", "The formation energy is relative to bcc K, bcc Ra, grey Sn and simple cubic Po.", "The relaxed crystal is itself among the listed phases, one built by analogy with a form of K₂BaSnTe₄.", "No moments survive from a start with parallel spins.", "The band gap is direct, at the zone-boundary point k = (0, 0, 1). Here k is in the reciprocal axes of the conventional cell."]}, "run_times": {"relaxation_and_ground_state": ["The learned potential PET-MAD, first guess at the structure, which DFT may not use (8 atoms): 22 s on 4 vCPUs (Intel Xeon).", "Our DFT code, r²SCAN+rVV10 single point, 2 runs (8 atoms): 33 s (32 k-points) and 78 s (3×3×3 k-mesh, spin-polarised) on 4 vCPUs (Intel Xeon).", "Our DFT code, r²SCAN+rVV10 relaxation (8 atoms, 3×3×3 k-mesh, 12 steps): 4.8 min on 4 vCPUs (Intel Xeon).", "Our DFT code, r²SCAN+rVV10 relaxation (8 atoms, 5×5×5 k-mesh, 5 steps): 73 s on 16 vCPUs (Intel Xeon).", "Our DFT code, r²SCAN+rVV10 single point with band energies (8 atoms, 72 k-points, bands at 61 k-points): 26 s on 16 vCPUs (Intel Xeon).", "Our DFT code, r²SCAN+rVV10 single point with band energies, 2 runs (8 atoms, 72 k-points, bands at 10 k-points): 46 to 67 s each on 4 vCPUs (Intel Xeon).", "Our DFT code, r²SCAN+rVV10+SOC single point with band energies, 2 runs (8 atoms, 32 k-points): 26 s (bands at 7 k-points) and 4.3 min (with a search for the band edges over many further k-points) on 16 vCPUs.", "Together these used 2.3 vCPU-hours."]}}